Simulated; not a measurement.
{"material": "amorphous Tb₀.₉B₀.₁O₁.₅ on 4H-SiC", "family": "amorphous insulators on GaN and silicon carbide", "design": {"channel": "4H-SiC", "host": "Tb", "guest": "B", "share": 0.1, "nitrogen": 0}, "what": "one cell of amorphous Tb₀.₉B₀.₁O₁.₅", "formula": "Tb36B4O60", "method": "Quenched from the melt with the learned potential PET-MAD, which also gave the vibrations, and relaxed with its cell in r²SCAN (our DFT code). The gap with vibrations is from one snapshot, so its difference from the gap at rest is noisy. A gap is at Γ. It passes over one filled level for every 20 anions, and up to as many empty ones that are spread over fewer than ten atoms. The optical permittivity is from r²SCAN in VASP.", "check_against_measurements": {"summary": "Barriers for holes were compared with 18 photoemission values from three groups, mostly of simple oxides on GaN. A change of insulator within one group's values was 0.63 eV off, against 1.03 eV for predicting no change, but among the metal oxides alone it was hardly better than predicting no change. Barriers for electrons failed the same check (1.6 eV off, no better than no change), and oxynitrides, the interface's own dipole and the other properties are unchecked.", "properties": {"barrier for holes": {"bar": "missed, with an error in a change of 0.63 eV, where 0.5 was allowed and predicting no change gives 1.03", "least_change_taken_as_resolved": "0.65 eV"}}, "failed": {"barrier for electrons": "an error in a change of 1.63 eV, against a bar of 0.50 and 1.60 for predicting no change"}}, "known_limit": "Against 12 measured cases on GaN and SiC, ten of this method's conduction edges were within about 0.8 eV, as often high as low. MgO's was about 3 eV too low, and that of an oxide of Al and Ti 1.5 eV too high. So a change in the barrier for electrons between insulators was no better than predicting none. Where our DFT code holds a lanthanide's 4f shell in the core, it uses pslibrary's PAW files with an added f projector. That projector was set by agreement with VASP, so a repeat in VASP isn't wholly independent.", "caveats": ["The learned potential treated Tb as Y. DFT has Tb with its 4f shell in the core, so the edges leave out any 4f levels.", "By our own rule, a cell is partly crystallised if its cations' strongest Bragg peak is over half a perfect crystal's. Glassy ones have 0.15 to 0.4 of it, and some lie between.", "The hybrid's gaps of these glasses can miss those of real films by about 2 eV either way. Silica's is 9.9 eV against a measured 8.9 (Afanas'ev and Stesmans, 2000), and MgO's barriers on GaN are 2.3 eV for holes and 0.1 for electrons, against a measured 1.2 and 2.8 (Supardan and colleagues, 2019)."], "quench_ps": 13.8, "partly_crystallised": false, "density_g_cm3": 7.556, "optical_permittivity_zz": 3.721, "gap_ev": {"r2scan": 4.083, "hse06": 5.068, "dielectric_dependent_pbe0": 5.969, "dielectric_dependent_pbe0_with_vibrations": 5.807}, "cations": {"B": {"anions_around": 3.0, "median_bond_angstrom": 1.379}, "Tb": {"anions_around": 6.222, "median_bond_angstrom": 2.301}}, "largest_force_left_ev_angstrom": 0.055, "structure_from_learned_potential": {"lattice_angstrom": [[11.38, 0.0, 0.0], [0.0, 11.38, 0.0], [0.0, 0.0, 11.38]], "sites_fractional": [["O", 0.2342, 0.527, 0.7383], ["Tb", 0.6653, 0.1369, 0.6594], ["O", 0.9469, 0.4367, 0.8845], ["O", 0.4757, 0.6523, 0.6452], ["Tb", 0.2119, 0.9635, 0.0895], ["Tb", 0.4235, 0.773, 0.2298], ["O", 0.3566, 0.5956, 0.2323], ["Tb", 0.2294, 0.003, 0.723], ["O", 0.8321, 0.9228, 0.2705], ["O", 0.2735, 0.2986, 0.8711], ["Tb", 0.7687, 0.0991, 0.9287], ["O", 0.2321, 0.8304, 0.2218], ["Tb", 0.0436, 0.5387, 0.7567], ["O", 0.5743, 0.9067, 0.2728], ["O", 0.8433, 0.1805, 0.7606], ["Tb", 0.192, 0.5082, 0.218], ["Tb", 0.226, 0.3283, 0.6525], ["Tb", 0.5413, 0.4394, 0.6205], ["O", 0.3919, 0.6646, 0.9187], ["Tb", 0.3238, 0.4879, 0.923], ["O", 0.4147, 0.4681, 0.4787], ["O", 0.345, 0.1046, 0.8635], ["Tb", 0.4955, 0.2644, 0.8763], ["B", 0.4169, 0.3132, 0.1187], ["O", 0.7078, 0.7712, 0.7534], ["O", 0.4441, 0.4049, 0.0467], ["O", 0.6959, 0.5315, 0.7217], ["O", 0.4131, 0.9341, 0.087], ["O", 0.6838, 0.0526, 0.0949], ["Tb", 0.7625, 0.5701, 0.2571], ["Tb", 0.232, 0.9268, 0.386], ["O", 0.8384, 0.711, 0.1295], ["Tb", 0.5105, 0.0764, 0.2071], ["O", 0.1277, 0.056, 0.2433], ["O", 0.6895, 0.2951, 0.9265], ["O", 0.1659, 0.5357, 0.4178], ["O", 0.6242, 0.8149, 0.9381], ["O", 0.5895, 0.1584, 0.3726], ["O", 0.9366, 0.6294, 0.6231], ["Tb", 0.6997, 0.9698, 0.4173], ["Tb", 0.2586, 0.737, 0.8098], ["Tb", 0.3058, 0.6199, 0.5196], ["B", 0.7152, 0.831, 0.8547], ["O", 0.1064, 0.3304, 0.1936], ["O", 0.806, 0.0878, 0.5304], ["O", 0.705, 0.3185, 0.6077], ["Tb", 0.7396, 0.6507, 0.564], ["O", 0.4861, 0.4499, 0.811], ["Tb", 0.0629, 0.3108, 0.0124], ["Tb", 0.7012, 0.8475, 0.1387], ["O", 0.8546, 0.4594, 0.1175], ["O", 0.2671, 0.2529, 0.4885], ["O", 0.3162, 0.9892, 0.5549], ["O", 0.805, 0.9074, 0.887], ["O", 0.179, 0.1504, 0.9873], ["O", 0.1938, 0.8989, 0.8964], ["O", 0.5618, 0.0149, 0.5617], ["Tb", 0.0146, 0.8059, 0.5874], ["Tb", 0.9696, 0.1487, 0.6168], ["O", 0.8424, 0.2127, 0.2833], ["O", 0.597, 0.0864, 0.8387], ["O", 0.0511, 0.6246, 0.196], ["B", 0.9267, 0.267, 0.355], ["O", 0.66, 0.5077, 0.4493], ["O", 0.0515, 0.8716, 0.4212], ["Tb", 0.9435, 0.0646, 0.1973], ["O", 0.6501, 0.3898, 0.2439], ["Tb", 0.7933, 0.3744, 0.7825], ["Tb", 0.9804, 0.7844, 0.2609], ["O", 0.3678, 0.3314, 0.2286], ["Tb", 0.7071, 0.3074, 0.4129], ["O", 0.0417, 0.6976, 0.8715], ["O", 0.9082, 0.1866, 0.0432], ["O", 0.5982, 0.6627, 0.2204], ["Tb", 0.7574, 0.306, 0.1126], ["O", 0.3954, 0.8696, 0.7595], ["O", 0.1508, 0.4911, 0.0141], ["Tb", 0.4751, 0.9533, 0.9087], ["O", 0.3509, 0.0757, 0.3211], ["Tb", 0.4782, 0.8452, 0.5785], ["O", 0.6608, 0.8065, 0.5053], ["O", 0.1443, 0.1685, 0.7001], ["O", 0.4798, 0.2494, 0.6619], ["O", 0.189, 0.7529, 0.628], ["O", 0.0342, 0.3878, 0.629], ["Tb", 0.5585, 0.6412, 0.8181], ["Tb", 0.4246, 0.141, 0.4946], ["Tb", 0.0011, 0.8798, 0.8941], ["Tb", 0.9931, 0.5097, 0.473], ["O", 0.0251, 0.9575, 0.7042], ["B", 0.2629, 0.1824, 0.9084], ["O", 0.8771, 0.6555, 0.3941], ["O", 0.4455, 0.204, 0.0728], ["O", 0.3721, 0.7786, 0.4253], ["O", 0.0112, 0.9163, 0.0814], ["Tb", 0.4927, 0.4898, 0.3016], ["Tb", 0.966, 0.5893, 0.0339], ["O", 0.0145, 0.209, 0.4095], ["Tb", 0.2064, 0.2189, 0.3122], ["O", 0.8907, 0.3804, 0.3817]]}, "structure_after_r2scan": {"lattice_angstrom": [[11.268, -0.089, 0.033], [-0.089, 11.731, 0.132], [0.033, 0.132, 11.182]], "sites_fractional": [["O", 0.2399, 0.5027, 0.7327], ["Tb", 0.672, 0.1382, 0.645], ["O", 0.9645, 0.442, 0.8809], ["O", 0.482, 0.652, 0.6464], ["Tb", 0.2133, 0.9556, 0.0983], ["Tb", 0.4262, 0.7798, 0.2439], ["O", 0.3541, 0.6037, 0.3049], ["Tb", 0.235, 0.0311, 0.7405], ["O", 0.8316, 0.9244, 0.2636], ["O", 0.2778, 0.2944, 0.9188], ["Tb", 0.7797, 0.1054, 0.9171], ["O", 0.2181, 0.8148, 0.2285], ["Tb", 0.0543, 0.5492, 0.7411], ["O", 0.5741, 0.9156, 0.2715], ["O", 0.8539, 0.1803, 0.7448], ["Tb", 0.1963, 0.5112, 0.2212], ["Tb", 0.2072, 0.3544, 0.5959], ["Tb", 0.5423, 0.4307, 0.628], ["O", 0.3955, 0.6572, 0.915], ["Tb", 0.3274, 0.483, 0.9197], ["O", 0.3919, 0.4428, 0.5045], ["O", 0.3539, 0.1083, 0.9007], ["Tb", 0.5052, 0.2539, 0.8645], ["B", 0.4288, 0.3252, 0.1417], ["O", 0.7286, 0.7612, 0.748], ["O", 0.3964, 0.434, 0.1104], ["O", 0.7015, 0.5243, 0.7154], ["O", 0.412, 0.9288, 0.0925], ["O", 0.6585, 0.0364, 0.0634], ["Tb", 0.7429, 0.5815, 0.2326], ["Tb", 0.224, 0.921, 0.3978], ["O", 0.8472, 0.7196, 0.1109], ["Tb", 0.5098, 0.0823, 0.2025], ["O", 0.1195, 0.032, 0.2603], ["O", 0.7033, 0.29, 0.9024], ["O", 0.1653, 0.5052, 0.4423], ["O", 0.6294, 0.8102, 0.9253], ["O", 0.5927, 0.1588, 0.3693], ["O", 0.9306, 0.6326, 0.6077], ["Tb", 0.6994, 0.9658, 0.4156], ["Tb", 0.263, 0.7493, 0.8193], ["Tb", 0.3109, 0.6187, 0.5152], ["B", 0.7236, 0.8293, 0.843], ["O", 0.1142, 0.3405, 0.1909], ["O", 0.8154, 0.0743, 0.5264], ["O", 0.7061, 0.3187, 0.5951], ["Tb", 0.7297, 0.6501, 0.5538], ["O", 0.4969, 0.4423, 0.827], ["Tb", 0.0768, 0.3169, 0.0052], ["Tb", 0.6994, 0.8509, 0.1293], ["O", 0.8328, 0.4737, 0.095], ["O", 0.2502, 0.2293, 0.4679], ["O", 0.3065, 0.993, 0.5656], ["O", 0.8046, 0.9154, 0.8697], ["O", 0.2014, 0.1507, 0.0476], ["O", 0.1916, 0.9056, 0.9028], ["O", 0.559, 0.0151, 0.5566], ["Tb", 0.0109, 0.8044, 0.6075], ["Tb", 0.9812, 0.137, 0.6086], ["O", 0.829, 0.2221, 0.2658], ["O", 0.6038, 0.0886, 0.825], ["O", 0.0348, 0.6039, 0.2259], ["B", 0.9195, 0.2652, 0.3395], ["O", 0.6343, 0.5043, 0.4447], ["O", 0.0434, 0.8473, 0.4314], ["Tb", 0.9418, 0.0698, 0.2028], ["O", 0.6424, 0.4046, 0.2321], ["Tb", 0.8223, 0.3743, 0.7532], ["Tb", 0.9812, 0.786, 0.2541], ["O", 0.3946, 0.2904, 0.2569], ["Tb", 0.7019, 0.3147, 0.3982], ["O", 0.0431, 0.7025, 0.8673], ["O", 0.9132, 0.1941, 0.0383], ["O", 0.5951, 0.6908, 0.1917], ["Tb", 0.7462, 0.3166, 0.0945], ["O", 0.3967, 0.8805, 0.7706], ["O", 0.1545, 0.5068, 0.0209], ["Tb", 0.4953, 0.9554, 0.9185], ["O", 0.3485, 0.0563, 0.3138], ["Tb", 0.476, 0.8503, 0.5878], ["O", 0.6539, 0.8086, 0.5073], ["O", 0.1516, 0.1928, 0.6995], ["O", 0.4831, 0.2425, 0.6583], ["O", 0.1806, 0.7236, 0.6385], ["O", 0.0041, 0.4008, 0.6227], ["Tb", 0.5712, 0.6342, 0.8201], ["Tb", 0.4193, 0.1387, 0.4887], ["Tb", 0.9975, 0.8772, 0.8991], ["Tb", 0.9784, 0.5242, 0.4478], ["O", 0.0403, 0.968, 0.7069], ["B", 0.2783, 0.183, 0.9573], ["O", 0.8463, 0.6561, 0.379], ["O", 0.4963, 0.253, 0.0735], ["O", 0.3689, 0.7929, 0.4374], ["O", 0.0076, 0.9235, 0.0825], ["Tb", 0.4739, 0.467, 0.3218], ["Tb", 0.9714, 0.587, 0.0307], ["O", 0.0056, 0.1954, 0.379], ["Tb", 0.204, 0.2012, 0.2886], ["O", 0.8935, 0.3716, 0.38]]}, "run_times": ["r²SCAN and HSE06 on the channel's crystal in our DFT code (8 atoms): 8 s on 16 vCPUs (Intel Xeon).", "melt, quench and vibrations of the glass with PET-MAD, 6 runs (100 atoms): 2,449 to 4,213 s each on 4 vCPUs (AMD EPYC).", "r²SCAN relaxation of the glass in our DFT code, 6 runs (100 atoms): 281 to 670 s each on 16 vCPUs (Intel Xeon).", "levels of the glass in our DFT code, once with HSE06 and twice with dielectric-dependent PBE0, 6 runs (100 atoms): 306 to 444 s each on 16 vCPUs (Intel Xeon).", "melt and quench of the insulator on the channel with PET-MAD, 10 runs (275 atoms): 1,214 to 2,626 s each on 16 vCPUs (AMD EPYC).", "r²SCAN relaxation of the stack in our DFT code, 10 runs (371 atoms): 246 to 550 s each on 16 vCPUs (Intel Xeon)."]}